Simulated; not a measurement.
{"formula": "BaY4Zn5", "space_group": "P4/mmm", "property": "orbital make-up of the electronic states", "method": {"name": "r²SCAN, with Löwdin's projections of the states", "program": "our DFT code", "known_error": "In our tests on 61 crystals, our DFT code and VASP agreed within 0.05 eV on a centre and 1 point on a share nine times in ten, but another choice of orbitals often changes a share by 10 to 60% of itself, and typically moves a centre by 0.1 eV, or by 0.3 for an early metal's d and 0.7 for a metal's p."}, "notes": ["Our DFT code projects the states on free atoms' orbitals, made orthogonal by Löwdin's method, and our own script averages over energy, so counts and shares are approximate.", "A shell's centre is the mean energy of the middle 80% of its filled states, over all its element's atoms, and its marks are the means around their 10% and 90% points. Its count includes its share of the bonds, so a formally empty shell has one too.", "In our tests against measurement (in arXiv:1505.05245 and arXiv:2007.11150), r²SCAN put the d states of Zn and Cd 1.6 to 3.2 eV too high.", "Energies are from the Fermi level, and states are counted down to −17 eV. A shell may have gaps between its marks, so its centre is a mean and needn't be a level. Weight in a distant band can pull a mark far out, and the centre too.", "Densities of states are of both spins, and are converged to about 5%, except beside narrow peaks and in dips. Those at the Fermi level are averaged over about 0.1 eV, so beside a steep edge they take in its tail.", "The rest of the states lies in shells that aren't named, such as most elements' outer s, or in no orbital, as between the atoms. Most metals' empty p shells aren't projected on, so their neighbours' counts and shares take in part of that weight.", "The empty d shell of Ba is projected on for the shares, and not for the counts.", "The d shells of Ba and Y are wide enough to take in part of the neighbours' states, so their weight in the filled states and at the Fermi level can be too high.", "These states are calculated without spin–orbit coupling, which would split Ba 5p."], "structure": {"cell": {"a": 3.634, "c": 18.444}, "sites": [["Ba", "1a", 0, 0, 0], ["Y", "2g", 0, 0, 0.2151], ["Y", "2g", 0, 0, 0.4053], ["Zn", "1d", 0.5, 0.5, 0.5], ["Zn", "2h", 0.5, 0.5, 0.1301], ["Zn", "2h", 0.5, 0.5, 0.309]], "relaxed_in": "r²SCAN", "starting_structure": "a guess, made by putting other elements into a structure that a learned potential had relaxed, and scaling its cell"}, "values": {"filled_shells": {"Ba 5p": {"electrons_per_atom": 6.0, "centre_eV": -14.12, "lower_mark_eV": -14.8, "upper_mark_eV": -13.6}, "Y 4d": {"electrons_per_atom": 2.5, "centre_eV": -1.7, "lower_mark_eV": -4.6, "upper_mark_eV": -0.2}, "Zn 3d": {"electrons_per_atom": 9.9, "centre_eV": -7.19, "lower_mark_eV": -7.3, "upper_mark_eV": -7.1}}, "states_at_the_fermi_level_per_eV_per_atom": 0.83, "mean_states_per_eV_per_atom_in_ranges_from_the_fermi_level": {"−1.5 to 0 eV": 0.7, "−0.3 to 0 eV": 0.74, "0 to 0.3 eV": 0.83, "0 to 1.5 eV": 0.66}, "shares_at_the_fermi_level_percent": {"Y 4d": 64, "Ba 5d": 8, "Zn 3d": 1, "the rest": 27}, "states_at_the_fermi_level_per_eV_per_atom_of_its_element": {"Ba 5d": 0.68, "Y 4d": 1.32, "Zn 3d": 0.017}}, "ground_state": {"method": "r²SCAN", "program": "our DFT code", "energy_above_hull_meV_per_atom": 44, "magnetic_order": "none"}, "notes_on_the_results": {"notes": ["Within 1.5 eV of the Fermi level the density of states, per eV and atom and averaged over about 0.1 eV, is highest (1.19) at the upper end of that range. Within 1.5 eV of the Fermi level it is lowest (0.36) at +0.85 eV."]}, "run_times": {"this_property": ["Our DFT code, r²SCAN single point with density of states, 2 runs (10 atoms, 300 k-points, 1,296-point k-mesh for the density of states): 21 to 22 s each on 16 vCPUs (AMD EPYC).", "Of these, the runs added for the analysis of the shells (methods run: r²SCAN) used 5.9 vCPU-minutes.", "Of these, the runs added for the analysis of the Fermi level (methods run: r²SCAN) used 5.6 vCPU-minutes.", "A calculation may also rest on runs that weren't added for it."]}}